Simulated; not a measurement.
{"formula": "AgCu2F5", "space_group": "Cmcm", "property": "infrared spectrum", "method": {"name": "r²SCAN, from the harmonic vibrations at Γ and the Born charges, with those charges from Berry phases, and with the electronic permittivity in HSE06", "program": "dft", "known_error": "In our tests of r²SCAN on 200 measured infrared and Raman lines of 41 crystals, half of the frequencies were within 1.6% and nine in ten within 7%, soft ones worst, but no intensity was compared with a measurement; none of those tests was on a magnet."}, "notes": ["In our tests HSE06's electronic permittivity was 5% below the measured one in MnO, and 7 to 25% below PBEsol+U's in four oxides.", "By symmetry, the optical modes are 8Ag + 5B1g + 3B2g + 8B3g, seen in Raman spectra alone; 7B1u + 7B2u + 4B3u, seen in infrared spectra alone; and 3Au, seen in neither.", "Only a few kinds of bond are examined in naming a mode's motion, so it may also stretch others.", "The magnetic order has less symmetry than the atoms, and the modes are averaged over its domains, so any splitting that it causes is left out.", "The lines are at their harmonic, transverse frequencies. Stability away from Γ wasn't calculated. Intensities are areas, averaged over directions and for a mole of the formula as it's written. A relative one has the largest as 100, and is null where symmetry forbids the line. Brackets give the direction of the field that is absorbed. Only the main shares of the kinetic energy are given.", "The remaining notes are on the crystal's structure and ground state.", "r²SCAN can choose the wrong magnetic order, or give one to a crystal that really has none."], "caution": "Some of these results are doubtful; see the notes after them.", "structure": {"cell": {"a": 3.806, "b": 10.816, "c": 9.932}, "sites": [["Ag", "4c", 0.5, 0.0788, 0.25], ["Cu", "8f", 0, 0.1365, 0.567], ["F", "4c", 0, 0.8124, 0.25], ["F", "8f", 0, 0.0717, 0.1093], ["F", "8f", 0, 0.3449, 0.0559]], "relaxed_in": "r²SCAN", "starting_structure": "a calculated one from the Alexandria database"}, "values": {"infrared_active_lines": 18, "strongest_line_cm-1": 514, "its_intensity_km_per_mol": 471, "total_intensity_km_per_mol": 1630, "highest_polar_longitudinal_frequency_cm-1": 599, "lines": [{"frequency_cm-1": 27, "symmetry": "B1u (∥ c)", "relative_intensity": 0, "raman_active": false, "kinetic_energy": "F 60%, Cu 40%"}, {"frequency_cm-1": 44, "symmetry": "B1g", "relative_intensity": null, "raman_active": true, "kinetic_energy": "Ag 49%, Cu 26%, F 25%"}, {"frequency_cm-1": 46, "symmetry": "Ag", "relative_intensity": null, "raman_active": true, "kinetic_energy": "Ag 93%"}, {"frequency_cm-1": 49, "symmetry": "B3g", "relative_intensity": null, "raman_active": true, "kinetic_energy": "Cu 38%, F 33%, Ag 29%"}, {"frequency_cm-1": 56, "symmetry": "B2u (∥ b)", "relative_intensity": 10, "raman_active": false, "kinetic_energy": "Ag 56%, F 35%"}, {"frequency_cm-1": 83, "symmetry": "Au", "relative_intensity": null, "raman_active": false, "kinetic_energy": "Cu 66%, F 34%"}, {"frequency_cm-1": 96, "symmetry": "B3g", "relative_intensity": null, "raman_active": true, "kinetic_energy": "Ag 49%, F 31%, Cu 19%"}, {"frequency_cm-1": 99, "symmetry": "B2g", "relative_intensity": null, "raman_active": true, "kinetic_energy": "Cu 65%, F 35%"}, {"frequency_cm-1": 101, "symmetry": "B3u (∥ a)", "relative_intensity": 0, "raman_active": false, "kinetic_energy": "Ag 54%, Cu 25%, F 21%"}, {"frequency_cm-1": 102, "symmetry": "B1u (∥ c)", "relative_intensity": 10, "raman_active": false, "kinetic_energy": "Ag 47%, F 41%"}, {"frequency_cm-1": 104, "symmetry": "B1g", "relative_intensity": null, "raman_active": true, "kinetic_energy": "Cu 37%, Ag 36%, F 26%"}, {"frequency_cm-1": 107, "symmetry": "Ag", "relative_intensity": null, "raman_active": true, "kinetic_energy": "F 64%, Cu 36%"}, {"frequency_cm-1": 117, "symmetry": "B2u (∥ b)", "relative_intensity": 14, "raman_active": false, "kinetic_energy": "F 63%, Cu 27%"}, {"frequency_cm-1": 126, "symmetry": "B1u (∥ c)", "relative_intensity": 0, "raman_active": false, "kinetic_energy": "Cu 51%, F 33%, Ag 16%"}, {"frequency_cm-1": 137, "symmetry": "B3g", "relative_intensity": null, "raman_active": true, "kinetic_energy": "F 45%, Cu 37%, Ag 18%"}, {"frequency_cm-1": 144, "symmetry": "Ag", "relative_intensity": null, "raman_active": true, "kinetic_energy": "F 56%, Cu 38%"}, {"frequency_cm-1": 145, "symmetry": "B2u (∥ b)", "relative_intensity": 18, "raman_active": false, "kinetic_energy": "Cu 51%, F 49%"}, {"frequency_cm-1": 171, "symmetry": "B3g", "relative_intensity": null, "raman_active": true, "kinetic_energy": "F 51%, Cu 49%"}, {"frequency_cm-1": 179, "symmetry": "Ag", "relative_intensity": null, "raman_active": true, "kinetic_energy": "F 56%, Cu 44%"}, {"frequency_cm-1": 180, "symmetry": "B1u (∥ c)", "relative_intensity": 0, "raman_active": false, "kinetic_energy": "F 85%"}, {"frequency_cm-1": 201, "symmetry": "B1g", "relative_intensity": null, "raman_active": true, "kinetic_energy": "F 83%"}, {"frequency_cm-1": 201, "symmetry": "B3u (∥ a)", "relative_intensity": 3, "raman_active": false, "kinetic_energy": "F 85%"}, {"frequency_cm-1": 203, "symmetry": "B2u (∥ b)", "relative_intensity": 6, "raman_active": false, "kinetic_energy": "F 90%"}, {"frequency_cm-1": 207, "symmetry": "Ag", "relative_intensity": null, "raman_active": true, "kinetic_energy": "F 95%"}, {"frequency_cm-1": 212, "symmetry": "B2g", "relative_intensity": null, "raman_active": true, "kinetic_energy": "F 83%, Cu 17%"}, {"frequency_cm-1": 222, "symmetry": "Au", "relative_intensity": null, "raman_active": false, "kinetic_energy": "F 85%, Cu 15%"}, {"frequency_cm-1": 228, "symmetry": "B3g", "relative_intensity": null, "raman_active": true, "kinetic_energy": "F 86%"}, {"frequency_cm-1": 228, "symmetry": "B2u (∥ b)", "relative_intensity": 16, "raman_active": false, "kinetic_energy": "F 94%"}, {"frequency_cm-1": 240, "symmetry": "B1u (∥ c)", "relative_intensity": 8, "raman_active": false, "kinetic_energy": "F 81%, Cu 18%"}, {"frequency_cm-1": 243, "symmetry": "Ag", "relative_intensity": null, "raman_active": true, "kinetic_energy": "F 81%, Cu 19%"}, {"frequency_cm-1": 255, "symmetry": "B3g", "relative_intensity": null, "raman_active": true, "kinetic_energy": "F 80%, Cu 18%"}, {"frequency_cm-1": 276, "symmetry": "B1g", "relative_intensity": null, "raman_active": true, "kinetic_energy": "F 83%"}, {"frequency_cm-1": 281, "symmetry": "B3u (∥ a)", "relative_intensity": 36, "raman_active": false, "kinetic_energy": "F 84%"}, {"frequency_cm-1": 293, "symmetry": "B2u (∥ b)", "relative_intensity": 3, "raman_active": false, "kinetic_energy": "F 68%, Cu 32%"}, {"frequency_cm-1": 312, "symmetry": "Ag", "relative_intensity": null, "raman_active": true, "kinetic_energy": "F 64%, Cu 36%"}, {"frequency_cm-1": 426, "symmetry": "B1u (∥ c)", "relative_intensity": 31, "raman_active": false, "kinetic_energy": "F 90%", "motion": "stretches Cu–F"}, {"frequency_cm-1": 435, "symmetry": "B3g", "relative_intensity": null, "raman_active": true, "kinetic_energy": "F 92%", "motion": "stretches Cu–F"}, {"frequency_cm-1": 478, "symmetry": "Ag", "relative_intensity": null, "raman_active": true, "kinetic_energy": "F 80%, Cu 20%", "motion": "stretches Cu–F"}, {"frequency_cm-1": 503, "symmetry": "B2u (∥ b)", "relative_intensity": 5, "raman_active": false, "kinetic_energy": "F 72%, Cu 28%", "motion": "stretches Cu–F"}, {"frequency_cm-1": 510, "symmetry": "B1u (∥ c)", "relative_intensity": 87, "raman_active": false, "kinetic_energy": "F 81%, Cu 19%", "motion": "stretches Cu–F"}, {"frequency_cm-1": 512, "symmetry": "Au", "relative_intensity": null, "raman_active": false, "kinetic_energy": "F 81%, Cu 19%", "motion": "stretches Cu–F"}, {"frequency_cm-1": 514, "symmetry": "B3u (∥ a)", "relative_intensity": 100, "raman_active": false, "kinetic_energy": "F 82%, Cu 18%", "motion": "stretches Cu–F"}, {"frequency_cm-1": 519, "symmetry": "B2g", "relative_intensity": null, "raman_active": true, "kinetic_energy": "F 82%, Cu 18%", "motion": "stretches Cu–F"}, {"frequency_cm-1": 520, "symmetry": "B1g", "relative_intensity": null, "raman_active": true, "kinetic_energy": "F 83%, Cu 17%", "motion": "stretches Cu–F"}, {"frequency_cm-1": 528, "symmetry": "B3g", "relative_intensity": null, "raman_active": true, "kinetic_energy": "F 81%, Cu 19%", "motion": "stretches Cu–F"}]}, "ground_state": {"method": "r²SCAN", "program": "dft", "energy_above_hull_meV_per_atom": 38, "magnetic_order": "antiferromagnetic"}, "notes_on_the_results": {"notes": ["The second strongest line, at 510 cm⁻¹, is 87% as strong as the strongest, so a small error could make them change places.", "The Born charges, as means over directions and each element's atoms, are 1.34 for Ag, 2.14 for Cu and −1.12 for F. A line's dipole needn't follow from the mean Born charges, since their principal values run from −1.95 to −0.51 for F.", "The polar mode at 56 cm⁻¹ is so soft that it would need more k-points than we allow.", "The remaining notes are on the crystal's structure and ground state.", "The crystal's relaxation moved far from the starting structure.", "Without a U, the gap in r²SCAN of a compound with moments on an open d shell can be several times too narrow."]}, "run_times": {"this_property": ["r²SCAN finite-difference Γ-point phonons with their ground state (32 atoms, 108 k-points, spin-polarised): 79 min on 16 vCPUs (Intel Xeon).", "r²SCAN single point with Berry-phase polarisation, 27 runs (32 atoms, 140 k-points, spin-polarised): 81 s to 4.1 min each on 16 vCPUs, summing to 77 min.", "HSE06 single point (32 atoms, 20 k-points, spin-polarised): 76 s on 16 vCPUs (AMD EPYC).", "HSE06 DFPT permittivity and Born charges with their ground state (32 atoms, 20 k-points, further k-points of its own for the field's response, spin-polarised): 23 min on 32 vCPUs (Intel Xeon).", "Together these used 54 vCPU-hours."]}}